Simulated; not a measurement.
{"material": "HfRu on Cd₂SeTe(001)", "family": "metallic compounds on III–V and II–VI semiconductors", "design": {"semiconductor": "Cd2SeTe", "face": "(001)", "contact": "HfRu"}, "name": "HfRu on Cd₂SeTe(001)", "semiconductor": "Cd2SeTe", "semiconductor_face": "(001)", "contact": "HfRu", "contact_structure": "relaxed from COD 1538250", "contact_space_group": "Pm-3m", "spin": "none, so any magnetic order is left out", "terminating_element": null, "segregated_element": null, "method": "Periodic cells of alternating semiconductor and contact, each with two interfaces and its own orientation of the contact, which takes the strain. The learned potential PET-MAD chose each cell's endings and arrangement. Our DFT code then relaxed all but the semiconductor's middle in r²SCAN (PAW, 480 eV). A barrier joins r²SCAN's Fermi level to the bulk's HSE06 band edges through the electrostatic potential in that middle, with spin–orbit coupling in the valence edge. It and the interface energy are means of the cell's two interfaces. The interface energy is against the bulk semiconductor and the strained contact, whose strain energy is the learned potential's, at the chemical potentials given, which are in the middle of any range that is left free, and against the pure element for any added atoms. That with no reservoir has each cell at the potentials that favour it least, of those that the two crystals allow with the difference between the two mixed elements held as given. A relaxation has settled once its forces are under 0.12 eV/Å and the next step promises under 0.03 eV, or once they are under 0.35 eV/Å and two steps have gained under 0.03 eV.", "check_against_measurements": {"summary": "This method failed its comparison with measurements on such contacts. Against 47 published barriers of cleanly laid contacts on III–V crystals, nearly all pure metals and two on an antimony-covered face, it was 0.30 eV off (root mean square), and 0.19 eV too low on average. The difference between two contacts on one crystal was 0.22 eV off, which is worse than the 0.17 eV of predicting none, though the difference between two semiconductors under one metal did beat that. These compounds, the ordered alloys and interface energies are unchecked. So these values are this method's, and aren't known to be a real contact's.", "properties": {}}, "notes": ["with one cell, the barrier is that of the arrangement found, and another search could give a different one", "every interface is clean and at 0 K; the search lets the outer 3 to 4 Å of each crystal mix, which for a reactive metal can take up most or all of the contact, as that may be only 11 Å thick", "the search is short and can miss the lowest arrangement, and the barriers have no image lowering or band bending", "the k-mesh is shifted to leave out the zone's centre, so states at a band's very edge aren't sampled; a negative barrier means that the Fermi level lies in the band, and its size is rough", "VASP supplied the band edges' small steps from the k-mesh to the true extrema, and the spin–orbit shift", "the two mixed elements' chemical potentials differ as the energies of formation of CdSe and CdTe do, or as nearly as the contact allows", "Cd₂SeTe is an ordered crystal, which stands for the alloy with equal parts", "a parent compound's calculated gap is 0.2 to 0.4 eV too narrow, so this crystal's is probably narrower than the real alloy's", "the comparison with measurements above has no II–VI crystal; in a separate one, electron barriers on ZnS, ZnTe and CdTe were nearly 0.4 eV too low"], "caution": "Some of these results are doubtful; see the notes after them.", "electron_barrier_eV": -0.07, "hole_barrier_eV": 1.16, "hse06_band_gap_eV": 1.1, "interface_energy_J_per_m2": 0.5, "interface_energy_with_no_reservoir_J_per_m2": 1.73, "values_are": "means over the cells", "cells_without_a_result": 0, "barrier_standard_error_eV": 0.23, "barrier_standard_error_is": "from the difference between a cell's two interfaces", "chemical_potentials_against_the_elements_eV": {"Cd": -0.55, "Se": -0.95, "Te": -0.55, "Hf": -0.86, "Ru": -0.86}, "cells": [{"contact_face": "(100)", "contact_strains_percent": [-1.5, -1.5], "area_angstrom2": 40.5, "formula": "Cd16Hf20Ru16Se12Te9", "electron_barrier_eV": -0.07, "hole_barrier_eV": 1.16, "interface_energy_J_per_m2": 0.5, "rough_electron_barriers_at_the_semiconductors_upper_and_lower_faces_from_the_field_in_its_middle_eV": [-0.3, 0.16], "k_mesh": [4, 4, 1], "largest_force_eV_per_angstrom": 0.116, "relaxation_settled": true, "thickest_mixed_layer_angstrom": 0.0, "contact_atoms": 36, "contact_atoms_over_3.6_angstrom_from_the_semiconductors": 25, "structure_from_the_learned_potential": {"lattice_angstrom": [[4.5, 4.501, 0.0], [-4.5, 4.501, 0.0], [1.116, 1.459, 43.244]], "species": ["Hf", "Hf", "Hf", "Hf", "Ru", "Ru", "Ru", "Ru", "Hf", "Hf", "Hf", "Hf", "Se", "Se", "Se", "Cd", "Cd", "Te", "Te", "Cd", "Cd", "Se", "Se", "Cd", "Cd", "Te", "Te", "Cd", "Cd", "Se", "Se", "Cd", "Cd", "Te", "Te", "Cd", "Cd", "Se", "Se", "Cd", "Cd", "Te", "Te", "Cd", "Cd", "Te", "Se", "Se", "Se", "Hf", "Hf", "Hf", "Hf", "Ru", "Ru", "Ru", "Ru", "Hf", "Hf", "Hf", "Hf", "Ru", "Ru", "Ru", "Ru", "Hf", "Hf", "Hf", "Hf", "Ru", "Ru", "Ru", "Ru"], "cartesian_positions_angstrom": [[2.204, 2.514, -19.414], [-0.078, 4.743, -19.413], [-2.302, 2.476, -19.391], [-0.024, 0.239, -19.352], [2.162, 4.735, -17.851], [-2.279, 4.77, -17.771], [-0.056, 2.457, -17.745], [-0.024, 7.005, -17.678], [2.203, 2.852, -16.13], [-0.322, 4.584, -16.113], [2.31, 6.611, -16.049], [-4.049, 4.818, -15.82], [-0.053, 6.849, -14.885], [2.756, 4.902, -14.052], [-1.871, 4.046, -14.02], [0.984, 2.267, -13.46], [2.243, 6.734, -11.911], [-0.351, 6.743, -11.134], [0.245, 2.26, -10.778], [0.009, 8.827, -9.282], [0.003, 4.676, -9.266], [2.253, 4.517, -7.81], [-2.254, 4.485, -7.806], [-2.25, 6.751, -6.324], [2.25, 6.751, -6.324], [0.0, 6.751, -4.631], [0.0, 2.25, -4.631], [0.0, 0.0, -2.94], [0.0, 4.501, -2.94], [2.25, 4.501, -1.47], [-2.25, 4.501, -1.47], [-2.25, 6.751, 0.0], [2.25, 6.751, 0.0], [0.0, 6.751, 1.693], [0.0, 2.25, 1.693], [0.0, 0.0, 3.384], [0.0, 4.501, 3.384], [2.25, 4.501, 4.854], [-2.25, 4.501, 4.854], [-2.25, 6.751, 6.324], [2.25, 6.751, 6.324], [0.018, 6.732, 8.03], [-0.014, 2.296, 8.062], [-4.439, 4.533, 9.702], [0.1, 4.506, 9.808], [-2.249, 5.082, 11.461], [-0.158, 7.275, 11.817], [-1.153, 1.636, 12.282], [1.036, 3.974, 12.331], [1.054, 1.706, 13.94], [1.078, 6.184, 13.936], [-1.174, 3.89, 13.956], [3.306, 3.969, 13.963], [-1.182, 6.18, 15.582], [-3.437, 3.949, 15.591], [1.071, 3.932, 15.689], [-1.181, 1.704, 15.712], [1.076, 1.688, 17.287], [1.061, 6.198, 17.283], [-1.186, 3.947, 17.288], [3.323, 3.939, 17.289], [1.068, 3.944, 18.94], [-1.182, 6.195, 18.934], [-1.182, 1.693, 18.941], [-3.432, 3.944, 18.944], [1.07, 1.698, 20.578], [-1.18, 3.945, 20.57], [3.317, 3.949, 20.566], [1.067, 6.196, 20.564], [1.067, 3.943, 22.208], [-1.187, 6.198, 22.194], [-1.18, 1.7, 22.186], [-3.431, 3.952, 22.227]]}, "structure_relaxed_in_r2scan": {"lattice_angstrom": [[4.5, 4.501, 0.0], [-4.5, 4.501, 0.0], [1.119, 1.469, 43.209]], "species": ["Hf", "Hf", "Hf", "Hf", "Ru", "Ru", "Ru", "Ru", "Hf", "Hf", "Hf", "Hf", "Se", "Se", "Se", "Cd", "Cd", "Te", "Te", "Cd", "Cd", "Se", "Se", "Cd", "Cd", "Te", "Te", "Cd", "Cd", "Se", "Se", "Cd", "Cd", "Te", "Te", "Cd", "Cd", "Se", "Se", "Cd", "Cd", "Te", "Te", "Cd", "Cd", "Te", "Se", "Se", "Se", "Hf", "Hf", "Hf", "Hf", "Ru", "Ru", "Ru", "Ru", "Hf", "Hf", "Hf", "Hf", "Ru", "Ru", "Ru", "Ru", "Hf", "Hf", "Hf", "Hf", "Ru", "Ru", "Ru", "Ru"], "cartesian_positions_angstrom": [[2.198, 2.508, -19.416], [-0.082, 4.734, -19.408], [-2.306, 2.461, -19.382], [-0.026, 0.221, -19.35], [2.168, 4.723, -17.847], [-2.282, 4.769, -17.779], [-0.054, 2.449, -17.742], [-0.034, 6.99, -17.703], [2.198, 2.829, -16.139], [-0.327, 4.568, -16.12], [2.291, 6.616, -16.068], [-4.078, 4.816, -15.844], [-0.057, 6.828, -14.874], [2.778, 4.906, -14.065], [-1.902, 4.072, -14.049], [0.879, 2.315, -13.535], [2.22, 6.742, -11.957], [-0.339, 6.739, -11.071], [0.213, 2.266, -10.792], [0.028, 8.85, -9.27], [0.022, 4.656, -9.241], [2.272, 4.514, -7.781], [-2.241, 4.488, -7.778], [-2.25, 6.751, -6.324], [2.25, 6.751, -6.324], [0.0, 6.751, -4.631], [0.0, 2.25, -4.631], [0.0, 0.0, -2.94], [0.0, 4.501, -2.94], [2.25, 4.501, -1.47], [-2.25, 4.501, -1.47], [-2.25, 6.751, 0.0], [2.25, 6.751, 0.0], [0.0, 6.751, 1.693], [0.0, 2.25, 1.693], [0.0, 0.0, 3.384], [0.0, 4.501, 3.384], [2.25, 4.501, 4.854], [-2.25, 4.501, 4.854], [-2.25, 6.751, 6.324], [2.25, 6.751, 6.324], [0.022, 6.668, 8.017], [-0.016, 2.24, 8.048], [-4.361, 4.444, 9.679], [0.113, 4.442, 9.828], [-2.232, 5.136, 11.408], [-0.121, 7.325, 11.92], [-1.173, 1.668, 12.295], [1.048, 3.983, 12.356], [1.057, 1.715, 13.956], [1.045, 6.207, 13.966], [-1.199, 3.915, 13.973], [3.31, 3.983, 14.005], [-1.196, 6.188, 15.589], [-3.429, 3.966, 15.609], [1.067, 3.948, 15.672], [-1.185, 1.713, 15.686], [1.071, 1.702, 17.281], [1.057, 6.206, 17.276], [-1.186, 3.954, 17.28], [3.316, 3.954, 17.285], [1.062, 3.951, 18.92], [-1.185, 6.203, 18.913], [-1.186, 1.702, 18.918], [-3.437, 3.951, 18.922], [1.068, 1.702, 20.56], [-1.182, 3.948, 20.552], [3.314, 3.953, 20.545], [1.063, 6.199, 20.545], [1.066, 3.947, 22.18], [-1.19, 6.195, 22.172], [-1.178, 1.703, 22.164], [-3.434, 3.954, 22.194]]}}], "notes_on_the_results": {"notes": ["in cell 1 the two interfaces together are rich in the semiconductor's anions, as the search could choose among a face's endings and add atoms; a real contact with fewer to draw on could have another barrier", "at electron barriers under 0.14 eV the Fermi level is inside r²SCAN's own conduction band, whose electrons may hold the barrier up", "the search could add or remove atoms at the chemical potentials given, as if from a reservoir, and the interface energy includes what that gained; had the two crystals been their only source, with pure elements left over or the alloy's proportions shifted, the same cells would give 1.73 J/m², or less if those elements reacted in turn", "along (001) this ordered alloy is a stack of pure planes, and the search tried only three of each face's four endings, so which parent compound's layer meets the contact, and a surplus of up to a plane, may come from that limit or from only a slight preference"]}, "run_times": ["structure search with the learned potential PET-MAD (73 atoms): 469 s on 16 vCPUs (AMD EPYC).", "r²SCAN relaxation in our DFT code (73 atoms): 121 s on 16 vCPUs (AMD EPYC).", "r²SCAN single point in our DFT code (73 atoms): 346 s on 16 vCPUs (AMD EPYC)."]}